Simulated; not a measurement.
{"formula": "RbY6C2Br12", "space_group": "P-1", "property": "relaxed structure and formation energy", "method": {"name": "r²SCAN+rVV10", "program": "dft", "known_error": "On compounds with a large volume per atom in our tests, it missed measured formation enthalpies by 0.06 eV per atom and volumes by 1.7% on average. Its competing phases and elements may have used any of our builds. Put on one zero, their energies agreed within 0.13 meV per atom in nine of ten, but about one magnetic run in fifty ended in another state."}, "notes": ["A learned potential took the relaxation's first steps, and DFT finished it. No distortion of lower symmetry was looked for, except any that an order of spins or orbitals brings, so the crystal may be unstable against one.", "In our tests the cohesive energies of 22 transition metals missed by 0.4 eV per atom on average, and a compound carries its elements' errors in proportion.", "A label such as Y1 counts that element's sites, in the structure's order.", "Our list of phases has no other structure of this formula, so none was compared.", "Its gap is called direct or indirect in the zone of the magnetic cell, which is twice as large as the crystal's primitive cell and folds its bands.", "r²SCAN+rVV10 can choose the wrong magnetic order, or give one to a crystal that really has none."], "caution": "Some of these results are doubtful; see the notes after them.", "structure": {"cell": {"a": 8.703, "b": 8.743, "c": 9.238, "alpha": 70.18, "beta": 71.4, "gamma": 72.24}, "sites": [["Rb", "1a", 0, 0, 0], ["Y", "2i", 0.2199, 0.5956, 0.4771], ["Y", "2i", 0.3773, 0.5215, 0.8245], ["Y", "2i", 0.4686, 0.218, 0.5953], ["C", "2i", 0.4724, 0.506, 0.5794], ["Br", "2i", 0.055, 0.6491, 0.7836], ["Br", "2i", 0.1327, 0.281, 0.572], ["Br", "2i", 0.2153, 0.9318, 0.3541], ["Br", "2i", 0.2815, 0.5903, 0.1398], ["Br", "2i", 0.3375, 0.1926, 0.9268], ["Br", "2i", 0.4258, 0.8637, 0.7101]], "relaxed_in": "r²SCAN+rVV10", "before_relaxation": {"source": "a guess, made by putting other elements into another crystal's structure, and relaxing or resizing it with learned potentials", "space_group": "P-1", "cell": {"a": 8.788, "b": 8.807, "c": 9.277, "alpha": 71.27, "beta": 72.16, "gamma": 72.78}, "sites": [["Rb", "1a", 0, 0, 0], ["Y", "2i", 0.2228, 0.5951, 0.4759], ["Y", "2i", 0.3778, 0.5283, 0.8218], ["Y", "2i", 0.4655, 0.2214, 0.5966], ["C", "2i", 0.473, 0.5073, 0.5789], ["Br", "2i", 0.0598, 0.6564, 0.7764], ["Br", "2i", 0.1324, 0.2863, 0.5703], ["Br", "2i", 0.2231, 0.9251, 0.3477], ["Br", "2i", 0.2841, 0.5819, 0.1418], ["Br", "2i", 0.3349, 0.2029, 0.9227], ["Br", "2i", 0.4269, 0.8683, 0.7041]]}}, "values": {"formation_energy_eV_per_atom": -1.897, "energy_above_hull_meV_per_atom": 0, "cohesive_energy_eV_per_atom": 4.76, "band_gap_eV": 0.6, "gap_is_direct": false, "least_direct_gap_eV": 0.65, "density_g_per_cm3": 4.35, "volume_Å3_per_atom": 29.11, "magnetic_order": "antiferromagnetic", "kind_of_order_is_decided_in_this_method": true, "net_moment_μB_per_formula_unit": 0.0, "dimensions_of_bonding": 3, "is_polar": false, "nearest_neighbours_Å": {"C–C": 1.42, "Y–C": 2.19, "Y–Br": 2.76, "Rb–Br": 3.59}, "neighbours": {"Rb": "12 Br at 3.59 to 4.06 Å [RbBr₁₂ cuboctahedron]", "Y1 and Y3": "2 C at 2.47 to 2.51 Å (33° apart), 5 Br at 2.76 to 3.05 Å and 2 Y at 3.35 to 3.39 Å", "Y2": "1 C at 2.19 Å and 5 Br at 2.78 to 2.98 Å [YCBr₅ octahedron, angles 83 to 99°]", "C": "1 C at 1.42 Å and 5 Y (1 at 2.19 and 4 at 2.47 to 2.51 Å)", "Br1 and Br3": "2 Y at 2.76 to 2.86 Å (75 to 81° apart) and 1 Rb at 4.04 to 4.06 Å", "Br2": "3 Y (1 at 2.85, 1 at 2.87 and 1 at 3.05 Å) and 1 Rb at 3.90 Å", "Br4 and Br6": "3 Y at 2.92 to 3.01 Å and 1 Rb at 3.75 to 3.93 Å", "Br5": "2 Y at 2.80 and 2.86 Å (81° apart) and 1 Rb at 3.59 Å"}, "lowest_mixture_of_other_formulas": [{"formula": "Y5C2Br9", "space_group": "P2_1/c", "share_of_atoms": 0.61, "formation_energy_eV_per_atom": -1.829, "structure_is_by_analogy": true}, {"formula": "Y7C2Br10", "space_group": "C2/m", "share_of_atoms": 0.181, "formation_energy_eV_per_atom": -1.762, "structure_is_by_analogy": true}, {"formula": "Rb2YBr5", "space_group": "Pnma", "share_of_atoms": 0.178, "formation_energy_eV_per_atom": -2.122, "structure_is_by_analogy": true}, {"formula": "RbY2Br7", "space_group": "Pnma", "share_of_atoms": 0.032, "formation_energy_eV_per_atom": -2.134, "structure_is_by_analogy": true}], "energy_above_that_mixture_meV_per_atom": -18}, "notes_on_the_results": {"notes": ["The hull is built from a list of measured and predicted phases of these elements, in the same method. Most of those were relaxed by a learned potential and then loosely by DFT, which in a few left the potential's cell as it was. Unlike the crystal, the competing phases and elements weren't searched for opposed orders of spins that no one atom holds, which could lower some of them.", "Through their 2 C and 5 Br, Y1 and Y3 each share faces with 2 Y, edges with 4 Y, and corners with 2 Y. Through its 1 C and 5 Br, Y2 shares edges with 5 Y, and corners with 2 Y (Y–Br–Y 170 to 179°). That count leaves out Rb.", "The formation energy is relative to bcc Rb, hcp Y (ferromagnetic in r²SCAN+rVV10, unlike the real metal; the moments lower that metal by about 40 meV per Y atom), graphite and solid Br₂.", "The relaxed crystal is itself among the listed phases, one built by analogy with a form of RbPr₆C₂I₁₂.", "Each spin is spread over several atoms or lies between them. The spin density's absolute value adds up to 1.12 μB per formula unit, and the moments within atomic spheres, without their signs, to 0.38. The state that counts as parallel spins has a net moment of 1.00 μB per formula unit.", "Where a spin is spread over several atoms, as here, the gap in r²SCAN+rVV10 was typically about half of HSE06's in our tests."]}, "run_times": {"relaxation_and_ground_state": ["The learned potential PET-MAD, first guess at the structure, which DFT may not use (21 atoms): 13 s on 4 vCPUs (Intel Xeon).", "r²SCAN+rVV10 single point, 18 runs: from 8 s (21 atoms, 3×3×3 k-mesh, spin-polarised, light settings) to 62 s (21 atoms, 96 k-points, spin-polarised) on 16 vCPUs, summing to 6.9 min.", "r²SCAN+rVV10 relaxation, 3 runs (21 atoms): from 18 s (36 k-points, 7 steps) to 45 s (80 k-points, 4 steps) on 16 vCPUs (Intel Xeon), summing to 95 s.", "r²SCAN+rVV10 single point, 29 runs (spin-polarised, light settings): from 18 s (21 atoms, 12 k-points) to 3.8 min (42 atoms, 6 k-points) on 4 vCPUs, summing to 30 min.", "r²SCAN+rVV10 single point, 7 runs (42 atoms, 40 k-points, spin-polarised): 60 s to 3.5 min each on 16 vCPUs (Intel Xeon), summing to 18 min.", "r²SCAN+rVV10 single point with band energies, 3 runs (42 atoms, 40 k-points, spin-polarised): from 1.8 min (bands at 60 k-points) to 5.5 min (bands at 74 k-points) on 16 vCPUs (Intel Xeon), summing to 11 min.", "Together these used 12 vCPU-hours."]}}